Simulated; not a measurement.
{"material": "amorphous Hf₀.₉Zn₀.₁O₁.₆₃N₀.₁₈ on GaN", "family": "amorphous insulators on GaN and silicon carbide", "design": {"channel": "GaN", "host": "Hf", "guest": "Zn", "share": 0.1, "nitrogen": 0.1}, "what": "one periodic stack of amorphous Hf₀.₉Zn₀.₁O₁.₆₃N₀.₁₈ and GaN(0001), with two interfaces", "formula": "Ga120Hf35Zn4H18N128O71", "method": "Quenched from the melt with the learned potential PET-MAD, and partly relaxed in r²SCAN with the channel's inner planes held. The barriers use this stack's line-up, HSE06 edges for the channel, and dielectric-dependent PBE0 edges for the vibrating glass. The channel is two mirrored halves, whose backs are capped with hydrogen and face each other across a gap.", "check_against_measurements": {"summary": "Barriers for holes were compared with 18 photoemission values from three groups, mostly of simple oxides on GaN. A change of insulator within one group's values was 0.63 eV off, against 1.03 eV for predicting no change, but among the metal oxides alone it was hardly better than predicting no change. Barriers for electrons failed the same check (1.6 eV off, no better than no change), and oxynitrides, the interface's own dipole and the other properties are unchecked.", "properties": {"barrier for holes": {"bar": "missed, with an error in a change of 0.63 eV, where 0.5 was allowed and predicting no change gives 1.03", "least_change_taken_as_resolved": "0.65 eV"}}, "failed": {"barrier for electrons": "an error in a change of 1.63 eV, against a bar of 0.50 and 1.60 for predicting no change"}}, "known_limit": "Against 12 measured cases on GaN and SiC, ten of this method's conduction edges were within about 0.8 eV, as often high as low. MgO's was about 3 eV too low, and that of an oxide of Al and Ti 1.5 eV too high. So a change in the barrier for electrons between insulators was no better than predicting none.", "caveats": ["By our own rule, a cell is partly crystallised if its cations' strongest Bragg peak is over half a perfect crystal's. Glassy ones have 0.15 to 0.4 of it, and some lie between.", "The hybrid's gaps of these glasses can miss those of real films by about 2 eV either way. Silica's is 9.9 eV against a measured 8.9 (Afanas'ev and Stesmans, 2000), and MgO's barriers on GaN are 2.3 eV for holes and 0.1 for electrons, against a measured 1.2 and 2.8 (Supardan and colleagues, 2019)."], "against_photoemission": "This very pair wasn't compared. In the check's HfO₂ on GaN, the barrier for holes is 0.31 eV above the median of 2 series of measurements (whose values span 1.3 eV). Nitrogen moves the valence edge, and this design may miss by another amount.", "quench_ps": 13.8, "partly_crystallised": false, "strongest_bragg_peak_of_the_cations": 0.316, "barriers_ev": {"electrons": 1.724, "holes": 0.242}, "r2scan_gap_at_one_k_point_ev": 1.848, "largest_force_left_ev_angstrom": 0.099, "structure_from_learned_potential": {"lattice_angstrom": [[9.567, 5.524, 0.0], [-9.567, 5.524, 0.0], [0.0, 0.0, 46.539]], "sites_fractional": [["Ga", 0.9993, 0.504, 0.6029], ["Ga", 0.161, 0.8329, 0.6004], ["Ga", 0.0033, 0.0036, 0.6011], ["Ga", 0.1691, 0.3348, 0.6045], ["Ga", 0.3317, 0.6648, 0.603], ["Ga", 0.3336, 0.1689, 0.6035], ["Ga", 0.4965, 0.4973, 0.6043], ["Ga", 0.666, 0.831, 0.6043], ["Ga", 0.4984, 1.0, 0.6018], ["Ga", 0.665, 0.3349, 0.6022], ["Ga", 0.8322, 0.6697, 0.6032], ["Ga", 0.8324, 0.1666, 0.5952], ["N", 0.1666, 0.6669, 0.5883], ["N", 0.3313, 0.0013, 0.5889], ["N", 0.1694, 0.1716, 0.589], ["N", 0.3323, 0.5003, 0.5893], ["N", 0.5005, 0.8327, 0.59], ["N", 0.4984, 0.3343, 0.5887], ["N", 0.6634, 0.6642, 0.5898], ["N", 0.8307, 0.9985, 0.5886], ["N", 0.6653, 0.1658, 0.5881], ["N", 0.8326, 0.502, 0.5894], ["N", 0.9964, 0.8339, 0.5878], ["N", 0.0011, 0.3353, 0.5901], ["Ga", 0.1673, 0.6668, 0.5468], ["Ga", 0.3329, 0.0008, 0.5469], ["Ga", 0.1679, 0.168, 0.5472], ["Ga", 0.3339, 0.5002, 0.5474], ["Ga", 0.5002, 0.8327, 0.5475], ["Ga", 0.4993, 0.3338, 0.5472], ["Ga", 0.6658, 0.6656, 0.5477], ["Ga", 0.8326, 0.9977, 0.5462], ["Ga", 0.6649, 0.1667, 0.5459], ["Ga", 0.8333, 0.5008, 0.5473], ["Ga", 0.9991, 0.8327, 0.5464], ["Ga", 0.0027, 0.3358, 0.5467], ["N", 0.0, 0.5, 0.5333], ["N", 0.1667, 0.8333, 0.5333], ["N", 0.0, 0.0, 0.5333], ["N", 0.1667, 0.3333, 0.5333], ["N", 0.3333, 0.6667, 0.5333], ["N", 0.3333, 0.1667, 0.5333], ["N", 0.5, 0.5, 0.5333], ["N", 0.6667, 0.8333, 0.5333], ["N", 0.5, 0.0, 0.5333], ["N", 0.6667, 0.3333, 0.5333], ["N", 0.8333, 0.6667, 0.5333], ["N", 0.8333, 0.1667, 0.5333], ["Ga", 0.0, 0.5, 0.4913], ["Ga", 0.1667, 0.8333, 0.4913], ["Ga", 0.0, 0.0, 0.4913], ["Ga", 0.1667, 0.3333, 0.4913], ["Ga", 0.3333, 0.6667, 0.4913], ["Ga", 0.3333, 0.1667, 0.4913], ["Ga", 0.5, 0.5, 0.4913], ["Ga", 0.6667, 0.8333, 0.4913], ["Ga", 0.5, 0.0, 0.4913], ["Ga", 0.6667, 0.3333, 0.4913], ["Ga", 0.8333, 0.6667, 0.4913], ["Ga", 0.8333, 0.1667, 0.4913], ["N", 0.1667, 0.6667, 0.4775], ["N", 0.3333, 1.0, 0.4775], ["N", 0.1667, 0.1667, 0.4775], ["N", 0.3333, 0.5, 0.4775], ["N", 0.5, 0.8333, 0.4775], ["N", 0.5, 0.3333, 0.4775], ["N", 0.6667, 0.6667, 0.4775], ["N", 0.8333, 1.0, 0.4775], ["N", 0.6667, 0.1667, 0.4775], ["N", 0.8333, 0.5, 0.4775], ["N", 0.0, 0.8333, 0.4775], ["N", 1.0, 0.3333, 0.4775], ["Ga", 0.1667, 0.6667, 0.4355], ["Ga", 0.3333, 1.0, 0.4355], ["Ga", 0.1667, 0.1667, 0.4355], ["Ga", 0.3333, 0.5, 0.4355], ["Ga", 0.5, 0.8333, 0.4355], ["Ga", 0.5, 0.3333, 0.4355], ["Ga", 0.6667, 0.6667, 0.4355], ["Ga", 0.8333, 1.0, 0.4355], ["Ga", 0.6667, 0.1667, 0.4355], ["Ga", 0.8333, 0.5, 0.4355], ["Ga", 0.0, 0.8333, 0.4355], ["Ga", 1.0, 0.3333, 0.4355], ["N", 0.0, 0.5, 0.4217], ["N", 0.1667, 0.8333, 0.4217], ["N", 0.0, 0.0, 0.4217], ["N", 0.1667, 0.3333, 0.4217], ["N", 0.3333, 0.6667, 0.4217], ["N", 0.3333, 0.1667, 0.4217], ["N", 0.5, 0.5, 0.4217], ["N", 0.6667, 0.8333, 0.4217], ["N", 0.5, 0.0, 0.4217], ["N", 0.6667, 0.3333, 0.4217], ["N", 0.8333, 0.6667, 0.4217], ["N", 0.8333, 0.1667, 0.4217], ["Ga", 0.0, 0.5, 0.3797], ["Ga", 0.1667, 0.8333, 0.3797], ["Ga", 0.0, 0.0, 0.3797], ["Ga", 0.1667, 0.3333, 0.3797], ["Ga", 0.3333, 0.6667, 0.3797], ["Ga", 0.3333, 0.1667, 0.3797], ["Ga", 0.5, 0.5, 0.3797], ["Ga", 0.6667, 0.8333, 0.3797], ["Ga", 0.5, 0.0, 0.3797], ["Ga", 0.6667, 0.3333, 0.3797], ["Ga", 0.8333, 0.6667, 0.3797], ["Ga", 0.8333, 0.1667, 0.3797], ["N", 0.1667, 0.6667, 0.3659], ["N", 0.3333, 1.0, 0.3659], ["N", 0.1667, 0.1667, 0.3659], ["N", 0.3333, 0.5, 0.3659], ["N", 0.5, 0.8333, 0.3659], ["N", 0.5, 0.3333, 0.3659], ["N", 0.6667, 0.6667, 0.3659], ["N", 0.8333, 1.0, 0.3659], ["N", 0.6667, 0.1667, 0.3659], ["N", 0.8333, 0.5, 0.3659], ["N", 0.0, 0.8333, 0.3659], ["N", 1.0, 0.3333, 0.3659], ["H", 0.3333, 1.0, 0.344], ["H", 0.1667, 0.1667, 0.344], ["H", 0.3333, 0.5, 0.344], ["H", 0.5, 0.8333, 0.344], ["H", 0.6667, 0.6667, 0.344], ["H", 0.6667, 0.1667, 0.344], ["H", 0.8333, 0.5, 0.344], ["H", 0.0, 0.8333, 0.344], ["H", 1.0, 0.3333, 0.344], ["Ga", 0.0019, 0.5044, 0.9997], ["Ga", 0.1729, 0.8331, 0.9993], ["Ga", 0.001, 0.9971, 0.0007], ["Ga", 0.1687, 0.3281, 0.9999], ["Ga", 0.3337, 0.6621, 0.9987], ["Ga", 0.3356, 0.164, 0.9998], ["Ga", 0.5018, 0.5005, 0.9989], ["Ga", 0.6702, 0.8359, 0.0002], ["Ga", 0.5036, 0.9985, 0.0035], ["Ga", 0.6712, 0.3324, 0.0014], ["Ga", 0.8331, 0.6664, 0.0018], ["Ga", 0.8371, 0.1692, 0.0015], ["N", 0.1704, 0.6669, 0.0133], ["N", 0.3352, 0.9991, 0.0142], ["N", 0.1687, 0.1632, 0.0138], ["N", 0.3342, 0.4965, 0.0131], ["N", 0.4985, 0.8275, 0.0139], ["N", 0.5009, 0.3325, 0.0128], ["N", 0.6648, 0.6661, 0.0143], ["N", 0.839, 0.0037, 0.0147], ["N", 0.6701, 0.1667, 0.0153], ["N", 0.8368, 0.5016, 0.0147], ["N", 0.0051, 0.8318, 0.0133], ["N", 0.0057, 0.3373, 0.0128], ["Ga", 0.1675, 0.6669, 0.0555], ["Ga", 0.3329, 0.9998, 0.0561], ["Ga", 0.1669, 0.1662, 0.0558], ["Ga", 0.3337, 0.4998, 0.0554], ["Ga", 0.4996, 0.8314, 0.0559], ["Ga", 0.4999, 0.3336, 0.0554], ["Ga", 0.6658, 0.6663, 0.0559], ["Ga", 0.8341, 0.0004, 0.0562], ["Ga", 0.6675, 0.1671, 0.0567], ["Ga", 0.8343, 0.5005, 0.0562], ["Ga", 0.0012, 0.8333, 0.0557], ["Ga", 0.0011, 0.3342, 0.0555], ["N", 0.0, 0.5, 0.0696], ["N", 0.1667, 0.8333, 0.0696], ["N", 0.0, 0.0, 0.0696], ["N", 0.1667, 0.3333, 0.0696], ["N", 0.3333, 0.6667, 0.0696], ["N", 0.3333, 0.1667, 0.0696], ["N", 0.5, 0.5, 0.0696], ["N", 0.6667, 0.8333, 0.0696], ["N", 0.5, 0.0, 0.0696], ["N", 0.6667, 0.3333, 0.0696], ["N", 0.8333, 0.6667, 0.0696], ["N", 0.8333, 0.1667, 0.0696], ["Ga", 0.0, 0.5, 0.1116], ["Ga", 0.1667, 0.8333, 0.1116], ["Ga", 0.0, 0.0, 0.1116], ["Ga", 0.1667, 0.3333, 0.1116], ["Ga", 0.3333, 0.6667, 0.1116], ["Ga", 0.3333, 0.1667, 0.1116], ["Ga", 0.5, 0.5, 0.1116], ["Ga", 0.6667, 0.8333, 0.1116], ["Ga", 0.5, 0.0, 0.1116], ["Ga", 0.6667, 0.3333, 0.1116], ["Ga", 0.8333, 0.6667, 0.1116], ["Ga", 0.8333, 0.1667, 0.1116], ["N", 0.1667, 0.6667, 0.1254], ["N", 0.3333, 1.0, 0.1254], ["N", 0.1667, 0.1667, 0.1254], ["N", 0.3333, 0.5, 0.1254], ["N", 0.5, 0.8333, 0.1254], ["N", 0.5, 0.3333, 0.1254], ["N", 0.6667, 0.6667, 0.1254], ["N", 0.8333, 1.0, 0.1254], ["N", 0.6667, 0.1667, 0.1254], ["N", 0.8333, 0.5, 0.1254], ["N", 0.0, 0.8333, 0.1254], ["N", 1.0, 0.3333, 0.1254], ["Ga", 0.1667, 0.6667, 0.1674], ["Ga", 0.3333, 1.0, 0.1674], ["Ga", 0.1667, 0.1667, 0.1674], ["Ga", 0.3333, 0.5, 0.1674], ["Ga", 0.5, 0.8333, 0.1674], ["Ga", 0.5, 0.3333, 0.1674], ["Ga", 0.6667, 0.6667, 0.1674], ["Ga", 0.8333, 1.0, 0.1674], ["Ga", 0.6667, 0.1667, 0.1674], ["Ga", 0.8333, 0.5, 0.1674], ["Ga", 0.0, 0.8333, 0.1674], ["Ga", 1.0, 0.3333, 0.1674], ["N", 0.0, 0.5, 0.1812], ["N", 0.1667, 0.8333, 0.1812], ["N", 0.0, 0.0, 0.1812], ["N", 0.1667, 0.3333, 0.1812], ["N", 0.3333, 0.6667, 0.1812], ["N", 0.3333, 0.1667, 0.1812], ["N", 0.5, 0.5, 0.1812], ["N", 0.6667, 0.8333, 0.1812], ["N", 0.5, 0.0, 0.1812], ["N", 0.6667, 0.3333, 0.1812], ["N", 0.8333, 0.6667, 0.1812], ["N", 0.8333, 0.1667, 0.1812], ["Ga", 0.0, 0.5, 0.2232], ["Ga", 0.1667, 0.8333, 0.2232], ["Ga", 0.0, 0.0, 0.2232], ["Ga", 0.1667, 0.3333, 0.2232], ["Ga", 0.3333, 0.6667, 0.2232], ["Ga", 0.3333, 0.1667, 0.2232], ["Ga", 0.5, 0.5, 0.2232], ["Ga", 0.6667, 0.8333, 0.2232], ["Ga", 0.5, 0.0, 0.2232], ["Ga", 0.6667, 0.3333, 0.2232], ["Ga", 0.8333, 0.6667, 0.2232], ["Ga", 0.8333, 0.1667, 0.2232], ["N", 0.1667, 0.6667, 0.237], ["N", 0.3333, 1.0, 0.237], ["N", 0.1667, 0.1667, 0.237], ["N", 0.3333, 0.5, 0.237], ["N", 0.5, 0.8333, 0.237], ["N", 0.5, 0.3333, 0.237], ["N", 0.6667, 0.6667, 0.237], ["N", 0.8333, 1.0, 0.237], ["N", 0.6667, 0.1667, 0.237], ["N", 0.8333, 0.5, 0.237], ["N", 0.0, 0.8333, 0.237], ["N", 1.0, 0.3333, 0.237], ["H", 0.3333, 1.0, 0.2589], ["H", 0.1667, 0.1667, 0.2589], ["H", 0.3333, 0.5, 0.2589], ["H", 0.5, 0.8333, 0.2589], ["H", 0.6667, 0.6667, 0.2589], ["H", 0.6667, 0.1667, 0.2589], ["H", 0.8333, 0.5, 0.2589], ["H", 0.0, 0.8333, 0.2589], ["H", 1.0, 0.3333, 0.2589], ["O", 0.9848, 0.8186, 0.693], ["Hf", 0.8314, 0.1885, 0.7072], ["Hf", 0.3073, 0.1012, 0.8359], ["Zn", 0.0753, 0.8944, 0.8874], ["Hf", 0.1512, 0.4945, 0.6701], ["O", 0.4775, 0.9949, 0.6414], ["N", 0.347, 0.8715, 0.753], ["O", 0.8677, 0.4201, 0.7959], ["O", 0.8893, 0.004, 0.8284], ["N", 0.1623, 0.6827, 0.6902], ["O", 0.6641, 0.2047, 0.6928], ["Hf", 0.302, 0.8283, 0.6609], ["O", 0.7647, 0.661, 0.9107], ["O", 0.8096, 0.6709, 0.9627], ["Hf", 0.0261, 0.0614, 0.7242], ["Hf", 0.1625, 0.1295, 0.9337], ["Hf", 0.6526, 0.3549, 0.7218], ["O", 0.5275, 0.8812, 0.794], ["O", 0.0017, 0.0146, 0.6393], ["Hf", 0.8443, 0.0342, 0.8781], ["O", 0.186, 0.8888, 0.8392], ["O", 0.3402, 0.7088, 0.8573], ["O", 0.5021, 0.1885, 0.7476], ["O", 0.3183, 0.1305, 0.9597], ["N", 0.8033, 0.4222, 0.9087], ["Hf", 0.5085, 0.1689, 0.666], ["O", 0.7883, 0.2975, 0.7402], ["O", 0.3077, 0.6215, 0.9588], ["O", 0.7128, 0.2237, 0.8528], ["O", 0.8456, 0.6891, 0.6432], ["O", 0.523, 0.3444, 0.9129], ["Zn", 0.7136, 0.8816, 0.7217], ["O", 0.9761, 0.2322, 0.8604], ["Hf", 0.5583, 0.0448, 0.7649], ["O", 0.2125, 0.8315, 0.9589], ["N", 0.967, 0.5335, 0.8501], ["O", 0.6955, 0.5171, 0.7465], ["O", 0.439, 0.1964, 0.8673], ["O", 0.3157, 0.6649, 0.6431], ["O", 0.8677, 0.8745, 0.7438], ["Hf", 0.3176, 0.4716, 0.9349], ["O", 0.4955, 0.4949, 0.9575], ["Hf", 0.9667, 0.643, 0.6694], ["Hf", 0.8505, 0.5895, 0.8788], ["Hf", 0.2184, 0.4209, 0.7404], ["N", 0.0017, 0.2188, 0.7405], ["O", 0.2356, 0.0256, 0.9105], ["O", 0.8282, 0.1623, 0.9078], ["Hf", 0.3466, 0.7309, 0.7799], ["O", 0.1796, 0.6782, 0.8061], ["N", 0.6975, 0.876, 0.9613], ["Zn", 0.6946, 0.9804, 0.8183], ["Hf", 0.9178, 0.3568, 0.9311], ["O", 0.7401, 0.1352, 0.7914], ["O", 0.9802, 0.3538, 0.6885], ["O", 0.6568, 0.0086, 0.7343], ["Hf", 0.6746, 0.4858, 0.9387], ["O", 0.0322, 0.3093, 0.8073], ["O", 0.2644, 0.3024, 0.9071], ["O", 0.8139, 0.5289, 0.6972], ["O", 0.125, 0.4683, 0.9176], ["Hf", 0.9891, 0.8894, 0.8251], ["Zn", 0.599, 0.6353, 0.6651], ["Hf", 0.8339, 0.6904, 0.7275], ["Hf", 0.3158, 0.1461, 0.7667], ["O", 0.6912, 0.8884, 0.9079], ["O", 0.4888, 0.3146, 0.6926], ["O", 0.0068, 0.5165, 0.6425], ["O", 0.6858, 0.8218, 0.6435], ["O", 0.1755, 0.168, 0.6957], ["O", 0.6971, 0.3535, 0.9628], ["O", 0.5525, 0.0864, 0.9117], ["Hf", 0.8943, 0.3429, 0.8351], ["O", 0.3085, 0.3105, 0.8418], ["O", 0.3442, 0.1831, 0.6435], ["O", 0.0156, 0.6988, 0.7434], ["O", 0.2896, 0.3024, 0.7571], ["O", 0.9662, 0.9913, 0.9069], ["O", 0.4765, 0.484, 0.6441], ["Hf", 0.9166, 0.2902, 0.7703], ["O", 0.4123, 0.1109, 0.8007], ["O", 0.1119, 0.0554, 0.8568], ["N", 0.0846, 0.7183, 0.8958], ["O", 0.6489, 0.9174, 0.858], ["Hf", 0.4405, 0.3883, 0.8777], ["O", 0.3687, 0.5937, 0.7579], ["Hf", 0.2045, 0.8466, 0.723], ["O", 0.6985, 0.7213, 0.6988], ["Hf", 0.8692, 0.8857, 0.6659], ["O", 0.0065, 0.5247, 0.9593], ["O", 0.4461, 0.5742, 0.8964], ["O", 0.6468, 0.3004, 0.6398], ["Hf", 0.3157, 0.3119, 0.6715], ["O", 0.1841, 0.3561, 0.6443], ["Hf", 0.6291, 0.2586, 0.8868], ["Hf", 0.1003, 0.2073, 0.8318], ["O", 0.344, 0.9751, 0.6913], ["O", 0.5178, 0.0118, 0.9639], ["O", 0.0883, 0.4898, 0.7595], ["Hf", 0.6793, 0.0254, 0.9393], ["O", 0.3751, 0.8137, 0.9146], ["O", 0.6455, 0.463, 0.8652], ["O", 0.9019, 0.7787, 0.8598], ["O", 0.1728, 0.002, 0.7409], ["Hf", 0.1692, 0.6683, 0.9311], ["Hf", 0.8232, 0.8341, 0.9373], ["Hf", 0.3696, 0.999, 0.9355], ["O", 0.0044, 0.9848, 0.9603], ["Hf", 0.1602, 0.7041, 0.8537], ["O", 0.1589, 0.089, 0.8028], ["Hf", 0.0043, 0.6114, 0.7828], ["Hf", 0.4909, 0.7739, 0.8856], ["N", 0.8664, 0.0261, 0.6946], ["O", 0.1832, 0.303, 0.9596], ["O", 0.2784, 0.4583, 0.6982], ["O", 0.835, 0.1927, 0.9613], ["O", 0.9431, 0.7386, 0.7981], ["O", 0.1438, 0.8151, 0.6401]]}, "structure_after_r2scan": {"lattice_angstrom": [[9.567, 5.524, 0.0], [-9.567, 5.524, 0.0], [0.0, 0.0, 46.539]], "sites_fractional": [["Ga", 0.9981, 0.503, 0.6029], ["Ga", 0.1601, 0.8319, 0.6007], ["Ga", 0.0022, 0.0024, 0.6015], ["Ga", 0.1679, 0.3337, 0.6045], ["Ga", 0.3306, 0.6639, 0.6032], ["Ga", 0.3324, 0.1678, 0.6037], ["Ga", 0.4954, 0.4963, 0.6045], ["Ga", 0.665, 0.8304, 0.6044], ["Ga", 0.4974, 0.9989, 0.6021], ["Ga", 0.6635, 0.3334, 0.6026], ["Ga", 0.8309, 0.6684, 0.6034], ["Ga", 0.8317, 0.1657, 0.596], ["N", 0.1657, 0.6661, 0.5883], ["N", 0.3305, 0.0005, 0.589], ["N", 0.1683, 0.1704, 0.589], ["N", 0.3314, 0.4995, 0.5893], ["N", 0.4995, 0.8318, 0.5899], ["N", 0.4973, 0.3334, 0.5888], ["N", 0.6623, 0.6634, 0.5898], ["N", 0.83, 0.9979, 0.5887], ["N", 0.6644, 0.1647, 0.5883], ["N", 0.8311, 0.5008, 0.5895], ["N", 0.9955, 0.833, 0.5879], ["N", 0.0001, 0.3345, 0.59], ["Ga", 0.1673, 0.6668, 0.547], ["Ga", 0.3327, 0.0007, 0.5472], ["Ga", 0.1679, 0.168, 0.5474], ["Ga", 0.3338, 0.5002, 0.5476], ["Ga", 0.5, 0.8326, 0.5477], ["Ga", 0.4991, 0.3338, 0.5474], ["Ga", 0.6657, 0.6655, 0.5478], ["Ga", 0.8325, 0.9977, 0.5465], ["Ga", 0.6648, 0.1665, 0.5462], ["Ga", 0.8331, 0.5007, 0.5475], ["Ga", 0.9991, 0.8327, 0.5466], ["Ga", 0.0025, 0.3355, 0.5469], ["N", 0.0, 0.5, 0.5333], ["N", 0.1667, 0.8333, 0.5333], ["N", 0.0, 0.0, 0.5333], ["N", 0.1667, 0.3333, 0.5333], ["N", 0.3333, 0.6667, 0.5333], ["N", 0.3333, 0.1667, 0.5333], ["N", 0.5, 0.5, 0.5333], ["N", 0.6667, 0.8333, 0.5333], ["N", 0.5, 0.0, 0.5333], ["N", 0.6667, 0.3333, 0.5333], ["N", 0.8333, 0.6667, 0.5333], ["N", 0.8333, 0.1667, 0.5333], ["Ga", 0.0, 0.5, 0.4913], ["Ga", 0.1667, 0.8333, 0.4913], ["Ga", 0.0, 0.0, 0.4913], ["Ga", 0.1667, 0.3333, 0.4913], ["Ga", 0.3333, 0.6667, 0.4913], ["Ga", 0.3333, 0.1667, 0.4913], ["Ga", 0.5, 0.5, 0.4913], ["Ga", 0.6667, 0.8333, 0.4913], ["Ga", 0.5, 0.0, 0.4913], ["Ga", 0.6667, 0.3333, 0.4913], ["Ga", 0.8333, 0.6667, 0.4913], ["Ga", 0.8333, 0.1667, 0.4913], ["N", 0.1667, 0.6667, 0.4775], ["N", 0.3333, 1.0, 0.4775], ["N", 0.1667, 0.1667, 0.4775], ["N", 0.3333, 0.5, 0.4775], ["N", 0.5, 0.8333, 0.4775], ["N", 0.5, 0.3333, 0.4775], ["N", 0.6667, 0.6667, 0.4775], ["N", 0.8333, 1.0, 0.4775], ["N", 0.6667, 0.1667, 0.4775], ["N", 0.8333, 0.5, 0.4775], ["N", 0.0, 0.8333, 0.4775], ["N", 1.0, 0.3333, 0.4775], ["Ga", 0.1667, 0.6667, 0.4355], ["Ga", 0.3333, 1.0, 0.4355], ["Ga", 0.1667, 0.1667, 0.4355], ["Ga", 0.3333, 0.5, 0.4355], ["Ga", 0.5, 0.8333, 0.4355], ["Ga", 0.5, 0.3333, 0.4355], ["Ga", 0.6667, 0.6667, 0.4355], ["Ga", 0.8333, 1.0, 0.4355], ["Ga", 0.6667, 0.1667, 0.4355], ["Ga", 0.8333, 0.5, 0.4355], ["Ga", 0.0, 0.8333, 0.4355], ["Ga", 1.0, 0.3333, 0.4355], ["N", 0.0, 0.5, 0.4217], ["N", 0.1667, 0.8333, 0.4217], ["N", 0.0, 0.0, 0.4217], ["N", 0.1667, 0.3333, 0.4217], ["N", 0.3333, 0.6667, 0.4217], ["N", 0.3333, 0.1667, 0.4217], ["N", 0.5, 0.5, 0.4217], ["N", 0.6667, 0.8333, 0.4217], ["N", 0.5, 0.0, 0.4217], ["N", 0.6667, 0.3333, 0.4217], ["N", 0.8333, 0.6667, 0.4217], ["N", 0.8333, 0.1667, 0.4217], ["Ga", 0.0, 0.5, 0.3797], ["Ga", 0.1667, 0.8333, 0.3797], ["Ga", 0.0, 0.0, 0.3797], ["Ga", 0.1667, 0.3333, 0.3797], ["Ga", 0.3333, 0.6667, 0.3797], ["Ga", 0.3333, 0.1667, 0.3797], ["Ga", 0.5, 0.5, 0.3797], ["Ga", 0.6667, 0.8333, 0.3797], ["Ga", 0.5, 0.0, 0.3797], ["Ga", 0.6667, 0.3333, 0.3797], ["Ga", 0.8333, 0.6667, 0.3797], ["Ga", 0.8333, 0.1667, 0.3797], ["N", 0.1667, 0.6667, 0.3659], ["N", 0.3333, 1.0, 0.3659], ["N", 0.1667, 0.1667, 0.3659], ["N", 0.3333, 0.5, 0.3659], ["N", 0.5, 0.8333, 0.3659], ["N", 0.5, 0.3333, 0.3659], ["N", 0.6667, 0.6667, 0.3659], ["N", 0.8333, 1.0, 0.3659], ["N", 0.6667, 0.1667, 0.3659], ["N", 0.8333, 0.5, 0.3659], ["N", 0.0, 0.8333, 0.3659], ["N", 1.0, 0.3333, 0.3659], ["H", 0.3333, 1.0, 0.344], ["H", 0.1667, 0.1667, 0.344], ["H", 0.3333, 0.5, 0.344], ["H", 0.5, 0.8333, 0.344], ["H", 0.6667, 0.6667, 0.344], ["H", 0.6667, 0.1667, 0.344], ["H", 0.8333, 0.5, 0.344], ["H", 0.0, 0.8333, 0.344], ["H", 1.0, 0.3333, 0.344], ["Ga", 0.0014, 0.5055, 0.9995], ["Ga", 0.1725, 0.834, 0.9991], ["Ga", 0.0005, 0.9981, 0.0005], ["Ga", 0.1684, 0.3294, 0.9997], ["Ga", 0.3332, 0.6632, 0.9986], ["Ga", 0.3349, 0.1652, 0.9998], ["Ga", 0.5014, 0.5016, 0.9987], ["Ga", 0.6698, 0.8373, 0.9999], ["Ga", 0.5032, 0.9997, 0.0034], ["Ga", 0.6704, 0.3339, 0.0016], ["Ga", 0.8327, 0.6675, 0.0016], ["Ga", 0.8366, 0.1705, 0.0012], ["N", 0.17, 0.6679, 0.0133], ["N", 0.3348, 0.0001, 0.0142], ["N", 0.1682, 0.1644, 0.0138], ["N", 0.3338, 0.4975, 0.0131], ["N", 0.498, 0.8287, 0.0139], ["N", 0.5, 0.3336, 0.0131], ["N", 0.6646, 0.6674, 0.0142], ["N", 0.839, 0.0053, 0.0147], ["N", 0.6701, 0.168, 0.0153], ["N", 0.8368, 0.5031, 0.0148], ["N", 0.005, 0.8329, 0.0133], ["N", 0.0054, 0.3385, 0.0127], ["Ga", 0.1674, 0.667, 0.0553], ["Ga", 0.3328, 0.9999, 0.056], ["Ga", 0.1668, 0.1663, 0.0556], ["Ga", 0.3338, 0.4999, 0.0552], ["Ga", 0.4995, 0.8315, 0.0557], ["Ga", 0.4997, 0.3337, 0.0553], ["Ga", 0.6657, 0.6665, 0.0557], ["Ga", 0.8341, 0.0006, 0.056], ["Ga", 0.6675, 0.1672, 0.0566], ["Ga", 0.8343, 0.5007, 0.0561], ["Ga", 0.0011, 0.8333, 0.0555], ["Ga", 0.0012, 0.3345, 0.0553], ["N", 0.0, 0.5, 0.0696], ["N", 0.1667, 0.8333, 0.0696], ["N", 0.0, 0.0, 0.0696], ["N", 0.1667, 0.3333, 0.0696], ["N", 0.3333, 0.6667, 0.0696], ["N", 0.3333, 0.1667, 0.0696], ["N", 0.5, 0.5, 0.0696], ["N", 0.6667, 0.8333, 0.0696], ["N", 0.5, 0.0, 0.0696], ["N", 0.6667, 0.3333, 0.0696], ["N", 0.8333, 0.6667, 0.0696], ["N", 0.8333, 0.1667, 0.0696], ["Ga", 0.0, 0.5, 0.1116], ["Ga", 0.1667, 0.8333, 0.1116], ["Ga", 0.0, 0.0, 0.1116], ["Ga", 0.1667, 0.3333, 0.1116], ["Ga", 0.3333, 0.6667, 0.1116], ["Ga", 0.3333, 0.1667, 0.1116], ["Ga", 0.5, 0.5, 0.1116], ["Ga", 0.6667, 0.8333, 0.1116], ["Ga", 0.5, 0.0, 0.1116], ["Ga", 0.6667, 0.3333, 0.1116], ["Ga", 0.8333, 0.6667, 0.1116], ["Ga", 0.8333, 0.1667, 0.1116], ["N", 0.1667, 0.6667, 0.1254], ["N", 0.3333, 1.0, 0.1254], ["N", 0.1667, 0.1667, 0.1254], ["N", 0.3333, 0.5, 0.1254], ["N", 0.5, 0.8333, 0.1254], ["N", 0.5, 0.3333, 0.1254], ["N", 0.6667, 0.6667, 0.1254], ["N", 0.8333, 1.0, 0.1254], ["N", 0.6667, 0.1667, 0.1254], ["N", 0.8333, 0.5, 0.1254], ["N", 0.0, 0.8333, 0.1254], ["N", 1.0, 0.3333, 0.1254], ["Ga", 0.1667, 0.6667, 0.1674], ["Ga", 0.3333, 1.0, 0.1674], ["Ga", 0.1667, 0.1667, 0.1674], ["Ga", 0.3333, 0.5, 0.1674], ["Ga", 0.5, 0.8333, 0.1674], ["Ga", 0.5, 0.3333, 0.1674], ["Ga", 0.6667, 0.6667, 0.1674], ["Ga", 0.8333, 1.0, 0.1674], ["Ga", 0.6667, 0.1667, 0.1674], ["Ga", 0.8333, 0.5, 0.1674], ["Ga", 0.0, 0.8333, 0.1674], ["Ga", 1.0, 0.3333, 0.1674], ["N", 0.0, 0.5, 0.1812], ["N", 0.1667, 0.8333, 0.1812], ["N", 0.0, 0.0, 0.1812], ["N", 0.1667, 0.3333, 0.1812], ["N", 0.3333, 0.6667, 0.1812], ["N", 0.3333, 0.1667, 0.1812], ["N", 0.5, 0.5, 0.1812], ["N", 0.6667, 0.8333, 0.1812], ["N", 0.5, 0.0, 0.1812], ["N", 0.6667, 0.3333, 0.1812], ["N", 0.8333, 0.6667, 0.1812], ["N", 0.8333, 0.1667, 0.1812], ["Ga", 0.0, 0.5, 0.2232], ["Ga", 0.1667, 0.8333, 0.2232], ["Ga", 0.0, 0.0, 0.2232], ["Ga", 0.1667, 0.3333, 0.2232], ["Ga", 0.3333, 0.6667, 0.2232], ["Ga", 0.3333, 0.1667, 0.2232], ["Ga", 0.5, 0.5, 0.2232], ["Ga", 0.6667, 0.8333, 0.2232], ["Ga", 0.5, 0.0, 0.2232], ["Ga", 0.6667, 0.3333, 0.2232], ["Ga", 0.8333, 0.6667, 0.2232], ["Ga", 0.8333, 0.1667, 0.2232], ["N", 0.1667, 0.6667, 0.237], ["N", 0.3333, 1.0, 0.237], ["N", 0.1667, 0.1667, 0.237], ["N", 0.3333, 0.5, 0.237], ["N", 0.5, 0.8333, 0.237], ["N", 0.5, 0.3333, 0.237], ["N", 0.6667, 0.6667, 0.237], ["N", 0.8333, 1.0, 0.237], ["N", 0.6667, 0.1667, 0.237], ["N", 0.8333, 0.5, 0.237], ["N", 0.0, 0.8333, 0.237], ["N", 1.0, 0.3333, 0.237], ["H", 0.3333, 1.0, 0.2589], ["H", 0.1667, 0.1667, 0.2589], ["H", 0.3333, 0.5, 0.2589], ["H", 0.5, 0.8333, 0.2589], ["H", 0.6667, 0.6667, 0.2589], ["H", 0.6667, 0.1667, 0.2589], ["H", 0.8333, 0.5, 0.2589], ["H", 0.0, 0.8333, 0.2589], ["H", 1.0, 0.3333, 0.2589], ["O", 0.9805, 0.8138, 0.6927], ["Hf", 0.8284, 0.1876, 0.7071], ["Hf", 0.3047, 0.104, 0.836], ["Zn", 0.0746, 0.8977, 0.887], ["Hf", 0.1485, 0.492, 0.6701], ["O", 0.4758, 0.9926, 0.6415], ["N", 0.3432, 0.8691, 0.7526], ["O", 0.8673, 0.4226, 0.7961], ["O", 0.8868, 0.0061, 0.8287], ["N", 0.1586, 0.6794, 0.69], ["O", 0.6596, 0.2018, 0.6929], ["Hf", 0.2994, 0.8259, 0.6611], ["O", 0.763, 0.6633, 0.9107], ["O", 0.8085, 0.674, 0.9628], ["Hf", 0.0235, 0.0611, 0.7247], ["Hf", 0.16, 0.1311, 0.9334], ["Hf", 0.6484, 0.3531, 0.7218], ["O", 0.5226, 0.8804, 0.7936], ["O", 0.9999, 0.0128, 0.6396], ["Hf", 0.8416, 0.0365, 0.8777], ["O", 0.1829, 0.8912, 0.8393], ["O", 0.3377, 0.709, 0.858], ["O", 0.4982, 0.1871, 0.7478], ["O", 0.3157, 0.1319, 0.9599], ["N", 0.8006, 0.4249, 0.9094], ["Hf", 0.5041, 0.1656, 0.6663], ["O", 0.7838, 0.2954, 0.7402], ["O", 0.307, 0.6227, 0.9591], ["O", 0.7123, 0.2248, 0.8529], ["O", 0.8412, 0.6857, 0.6431], ["O", 0.521, 0.3457, 0.913], ["Zn", 0.7108, 0.8798, 0.7215], ["O", 0.9751, 0.2343, 0.8605], ["Hf", 0.5558, 0.0444, 0.7645], ["O", 0.2108, 0.8329, 0.959], ["N", 0.9662, 0.5338, 0.8508], ["O", 0.6913, 0.5148, 0.7467], ["O", 0.4372, 0.1972, 0.8675], ["O", 0.3151, 0.6637, 0.6431], ["O", 0.8649, 0.872, 0.7437], ["Hf", 0.3173, 0.4741, 0.9347], ["O", 0.4935, 0.4962, 0.9578], ["Hf", 0.9616, 0.6387, 0.6696], ["Hf", 0.8501, 0.5922, 0.8787], ["Hf", 0.2154, 0.4202, 0.7404], ["N", 0.9975, 0.2184, 0.7402], ["O", 0.2338, 0.0276, 0.9108], ["O", 0.8249, 0.1662, 0.9074], ["Hf", 0.3439, 0.7289, 0.7795], ["O", 0.1791, 0.6798, 0.8061], ["N", 0.6954, 0.878, 0.9612], ["Zn", 0.69, 0.9804, 0.8182], ["Hf", 0.918, 0.3592, 0.9305], ["O", 0.7366, 0.1345, 0.791], ["O", 0.9764, 0.3532, 0.6882], ["O", 0.6515, 0.0052, 0.7339], ["Hf", 0.6738, 0.4878, 0.9383], ["O", 0.0295, 0.31, 0.8072], ["O", 0.265, 0.3046, 0.9074], ["O", 0.8102, 0.5248, 0.6974], ["O", 0.1251, 0.4723, 0.9175], ["Hf", 0.9865, 0.8906, 0.8249], ["Zn", 0.5953, 0.6355, 0.6648], ["Hf", 0.83, 0.6874, 0.7275], ["Hf", 0.3116, 0.1437, 0.7667], ["O", 0.6906, 0.892, 0.9081], ["O", 0.4841, 0.3113, 0.6927], ["O", 0.0036, 0.5139, 0.6423], ["O", 0.6841, 0.8221, 0.6435], ["O", 0.1723, 0.1647, 0.6956], ["O", 0.6927, 0.3558, 0.9632], ["O", 0.5504, 0.0893, 0.9118], ["Hf", 0.8931, 0.3445, 0.8351], ["O", 0.3069, 0.3109, 0.842], ["O", 0.34, 0.1804, 0.6435], ["O", 0.0123, 0.6982, 0.7433], ["O", 0.2835, 0.2986, 0.7568], ["O", 0.964, 0.9961, 0.907], ["O", 0.4739, 0.4823, 0.6441], ["Hf", 0.9135, 0.2911, 0.7703], ["O", 0.4078, 0.1098, 0.801], ["O", 0.1089, 0.0575, 0.8569], ["N", 0.0826, 0.7209, 0.8956], ["O", 0.6451, 0.9186, 0.858], ["Hf", 0.439, 0.3888, 0.8778], ["O", 0.3672, 0.591, 0.758], ["Hf", 0.2007, 0.8452, 0.7228], ["O", 0.6956, 0.7193, 0.6984], ["Hf", 0.8669, 0.8849, 0.6663], ["O", 0.0052, 0.5259, 0.9594], ["O", 0.4454, 0.5764, 0.8968], ["O", 0.6433, 0.2977, 0.64], ["Hf", 0.312, 0.3091, 0.6719], ["O", 0.1808, 0.3533, 0.6441], ["Hf", 0.6281, 0.261, 0.8866], ["Hf", 0.0983, 0.2088, 0.8316], ["O", 0.3412, 0.973, 0.6912], ["O", 0.5163, 0.0135, 0.9641], ["O", 0.0872, 0.4902, 0.7596], ["Hf", 0.6773, 0.0287, 0.939], ["O", 0.374, 0.8155, 0.9151], ["O", 0.6446, 0.4624, 0.8655], ["O", 0.8991, 0.7806, 0.8596], ["O", 0.1696, 1.0, 0.741], ["Hf", 0.1675, 0.6712, 0.9307], ["Hf", 0.8221, 0.8367, 0.937], ["Hf", 0.3685, 0.0026, 0.9355], ["O", 0.0035, 0.9856, 0.9605], ["Hf", 0.1591, 0.7064, 0.8533], ["O", 0.1557, 0.0895, 0.8028], ["Hf", 0.0039, 0.6125, 0.7827], ["Hf", 0.4893, 0.7755, 0.8859], ["N", 0.8658, 0.0262, 0.6948], ["O", 0.1815, 0.3049, 0.9597], ["O", 0.2749, 0.4562, 0.698], ["O", 0.8335, 0.1951, 0.9613], ["O", 0.9418, 0.7379, 0.7985], ["O", 0.1418, 0.8132, 0.6402]]}, "definitions": "The barrier for holes is the channel's valence edge less the insulator's, and that for electrons is the insulator's conduction edge less the channel's. By our own rule, the glass's valence edge passes over one filled level for every 20 anions, which in oxides usually puts it 0.2 to 0.7 eV under the highest, and with nitrogen can put it further. Its conduction edge passes over up to as many empty levels that are spread over fewer than ten atoms.", "run_times": ["r²SCAN and HSE06 on the channel's crystal (4 atoms): 11 s on 16 vCPUs (Intel Xeon).", "melt, quench and vibrations of the glass with PET-MAD, 6 runs (104 atoms): 1,838 to 2,711 s each on 4 vCPUs (AMD EPYC).", "r²SCAN relaxation of the glass in the DFT code, 6 runs (104 atoms): 226 to 675 s each on 16 vCPUs (AMD EPYC, Intel Xeon).", "levels of the glass in the DFT code, once with HSE06 and twice with dielectric-dependent PBE0, 6 runs (104 atoms): 447 to 1,180 s each on 16 vCPUs (AMD EPYC, Intel Xeon).", "melt and quench of the insulator on the channel with PET-MAD, 10 runs (286 atoms): 739 to 1,872 s each on 16 vCPUs (AMD EPYC, Intel Xeon).", "r²SCAN relaxation of the stack in the DFT code, 10 runs (376 atoms): 419 to 1,129 s each on 16 vCPUs (AMD EPYC, Intel Xeon)."]}